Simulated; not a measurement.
{"material": "RuZn₃ on AlN(000-1)", "family": "contacts to nitride semiconductors", "design": {"semiconductor": "AlN", "face": "(000-1)", "contact": "RuZn3"}, "name": "RuZn₃ on AlN(000-1)", "semiconductor": "AlN", "semiconductor_face": "(000-1)", "contact": "RuZn3", "contact_structure": "relaxed from COD 7007706", "contact_space_group": "I4/mmm", "spin": "none, so any magnetic order is left out", "terminating_element": null, "segregated_element": null, "method": "Periodic cells of alternating semiconductor and contact, each with two interfaces and its own orientation of the contact, which takes the strain. The learned potential PET-MAD chose each cell's endings and arrangement. Our DFT code then relaxed all but the semiconductor's middle in r²SCAN (PAW, 480 eV). A barrier joins r²SCAN's Fermi level to the bulk's HSE06 band edges through the electrostatic potential in that middle, with spin–orbit coupling in the valence edge. It is the named face's, and the interface energy is the mean of that face's and the opposite one's. The interface energy is against the bulk semiconductor and the strained contact, whose strain energy is the learned potential's, at the chemical potentials given, which are in the middle of any range that is left free, and against the pure element for any added atoms. That with no reservoir has each cell at the potentials that favour it least, of those that the two crystals allow. A relaxation has settled once its forces are under 0.12 eV/Å and the next step promises under 0.03 eV, or once they are under 0.35 eV/Å and two steps have gained under 0.03 eV.", "check_against_measurements": {"summary": "This method failed its comparison with measurements on such contacts. Against published electron barriers of 13 contacts on GaN and AlN, it was 1.16 eV off (root mean square), though studies of n-type and p-type layers differ by more than that among themselves. Within one study, the difference between two contacts was 1.00 eV off, which is worse than the 0.42 eV of predicting none. AlGaN₂, BN, most compounds and interface energies are unchecked. That comparison came before the search was made to favour stoichiometric faces, and a rerun of most of its cases was still worse than predicting none. The calculated gaps of GaN and AlN are 3.15 and 5.61 eV, against a measured 3.43 (Liu et al., MRS Proceedings) and 6.02 (Physical Review B 82, 075208, 2010). So these values are this method's, and aren't known to be a real contact's.", "properties": {}}, "notes": ["with one cell, the barrier is that of the arrangement found, and another search could give a different one", "on this polar face the barrier is rough, as the potential's slope in the semiconductor's middle is followed in a straight line to the face", "every interface is clean and at 0 K; the search lets the outer 3 to 4 Å of each crystal mix, which for a reactive metal can take up most or all of the contact, as that may be only 11 Å thick", "the search is short and can miss the lowest arrangement, and the barriers have no image lowering or band bending", "the k-mesh is shifted to leave out the zone's centre, so states at a band's very edge aren't sampled; a negative barrier means that the Fermi level lies in the band, and its size is rough", "VASP supplied the band edges' small steps from the k-mesh to the true extrema, and the spin–orbit shift", "in choosing the cells, any more or less N than a stoichiometric face has was priced at whichever end of the semiconductor's range of chemical potentials favours it least", "the search could add or remove outer atoms, so the element that meets the contact needn't be the one that usually ends this face"], "electron_barrier_eV": 3.35, "hole_barrier_eV": 2.26, "hse06_band_gap_eV": 5.61, "interface_energy_J_per_m2": 1.66, "interface_energy_with_no_reservoir_J_per_m2": 1.77, "values_are": "means over the cells", "cells_without_a_result": 0, "barrier_standard_error_eV": 0.27, "barrier_standard_error_is": "from the 0.27 eV by which such a contact's cells usually scatter", "chemical_potentials_against_the_elements_eV": {"Al": -1.63, "N": -1.63, "Ru": -0.34, "Zn": -0.11}, "cells": [{"contact_face": "(001)", "contact_strains_percent": [1.6, -2.2], "area_angstrom2": 41.8, "formula": "Al45N45Ru12Zn41", "electron_barrier_eV": 3.35, "hole_barrier_eV": 2.26, "interface_energy_J_per_m2": 1.66, "rough_electron_barrier_at_the_opposite_face_eV": 2.71, "k_mesh": [6, 4, 1], "largest_force_eV_per_angstrom": 0.113, "relaxation_settled": true, "thickest_mixed_layer_angstrom": 0.0, "contact_atoms": 53, "contact_atoms_over_3.6_angstrom_from_the_semiconductors": 42, "structure_from_the_learned_potential": {"lattice_angstrom": [[4.659, 2.69, 0.0], [-6.212, 5.38, 0.0], [0.6, 1.597, 40.387]], "species": ["Ru", "Ru", "Ru", "Zn", "Zn", "Zn", "Zn", "Zn", "Zn", "Zn", "Zn", "Zn", "Al", "Al", "Al", "Al", "Al", "N", "N", "N", "N", "N", "Al", "Al", "Al", "Al", "Al", "N", "N", "N", "N", "N", "Al", "Al", "Al", "Al", "Al", "N", "N", "N", "N", "N", "Al", "Al", "Al", "Al", "Al", "N", "N", "N", "N", "N", "Al", "Al", "Al", "Al", "Al", "N", "N", "N", "N", "N", "Al", "Al", "Al", "Al", "Al", "N", "N", "N", "N", "N", "Al", "Al", "Al", "Al", "Al", "N", "N", "N", "N", "N", "Al", "Al", "Al", "Al", "Al", "N", "N", "N", "N", "N", "Al", "Al", "Al", "Al", "Al", "N", "N", "N", "N", "N", "Zn", "Zn", "Zn", "Zn", "Zn", "Zn", "Zn", "Zn", "Ru", "Ru", "Ru", "Zn", "Zn", "Zn", "Zn", "Zn", "Zn", "Ru", "Ru", "Ru", "Zn", "Zn", "Zn", "Zn", "Zn", "Zn", "Zn", "Zn", "Zn", "Zn", "Zn", "Zn", "Ru", "Ru", "Ru", "Zn", "Zn", "Zn", "Zn", "Zn", "Zn"], "cartesian_positions_angstrom": [[-3.368, 4.024, -14.865], [0.253, 3.114, -14.864], [-2.367, 7.584, -14.806], [-4.705, 6.234, -14.698], [2.581, 4.466, -14.687], [-1.035, 5.363, -14.684], [-2.87, 5.799, -12.84], [2.048, 2.664, -12.84], [-1.579, 3.548, -12.807], [0.744, 4.906, -12.805], [-0.254, 1.364, -12.729], [-0.484, 7.147, -12.724], [-1.546, 2.676, -10.276], [-0.008, 5.39, -10.274], [-6.187, 5.392, -10.259], [1.551, 2.683, -10.241], [-3.112, 5.378, -10.243], [-0.001, 3.587, -9.67], [-3.104, 3.582, -9.669], [3.111, 3.579, -9.662], [-1.557, 6.282, -9.662], [-4.652, 6.278, -9.627], [-0.002, 3.588, -7.752], [-3.105, 3.584, -7.752], [3.107, 3.585, -7.746], [-1.553, 6.277, -7.746], [1.554, 0.896, -7.73], [0.0, 5.38, -7.182], [-1.552, 2.689, -7.182], [-3.102, 5.376, -7.176], [1.552, 2.693, -7.177], [-1.555, 8.067, -7.173], [-3.104, 5.378, -5.264], [-1.552, 2.689, -5.268], [0.001, 5.379, -5.268], [-0.0, -0.001, -5.263], [1.553, 2.692, -5.265], [1.554, 0.896, -4.689], [-3.106, 3.584, -4.688], [-1.552, 6.275, -4.687], [3.106, 3.587, -4.687], [-0.001, 3.586, -4.688], [1.553, 0.897, -2.781], [-3.106, 3.586, -2.781], [-1.553, 6.276, -2.781], [3.106, 3.586, -2.781], [0.0, 3.586, -2.781], [-3.106, 5.38, -2.193], [-1.553, 2.69, -2.193], [0.0, 5.38, -2.193], [0.0, 0.0, -2.193], [1.553, 2.69, -2.193], [-3.106, 5.38, -0.294], [-1.553, 2.69, -0.294], [0.0, 5.38, -0.294], [0.0, 0.0, -0.294], [1.553, 2.69, -0.294], [1.553, 0.897, 0.294], [-3.106, 3.586, 0.294], [-1.553, 6.276, 0.294], [3.106, 3.586, 0.294], [0.0, 3.586, 0.294], [1.553, 0.897, 2.193], [-3.106, 3.586, 2.193], [-1.553, 6.276, 2.193], [3.106, 3.586, 2.193], [0.0, 3.586, 2.193], [-3.106, 5.38, 2.781], [-1.553, 2.69, 2.781], [0.0, 5.38, 2.781], [0.0, 0.0, 2.781], [1.553, 2.69, 2.781], [-3.103, 5.381, 4.68], [-1.552, 2.691, 4.678], [0.0, 5.381, 4.679], [0.001, 0.0, 4.679], [1.554, 2.69, 4.678], [1.554, 0.896, 5.274], [-3.106, 3.587, 5.275], [-1.552, 6.277, 5.281], [3.106, 3.587, 5.274], [0.0, 3.587, 5.273], [1.553, 0.897, 7.168], [0.001, 3.585, 7.167], [3.105, 3.59, 7.168], [-3.106, 3.589, 7.169], [-1.55, 6.278, 7.18], [1.554, 2.688, 7.767], [-1.554, 2.693, 7.769], [-3.106, 5.381, 7.772], [-0.003, 0.007, 7.774], [0.006, 5.374, 7.774], [1.554, 2.68, 9.655], [-1.56, 2.698, 9.658], [-3.106, 5.381, 9.663], [-0.006, 0.021, 9.665], [0.017, 5.362, 9.666], [-1.547, 6.279, 10.217], [3.092, 3.601, 10.253], [0.006, 3.568, 10.258], [-4.655, 6.272, 10.259], [-3.108, 3.594, 10.261], [-1.17, 6.486, 12.066], [2.728, 3.666, 12.167], [-0.099, 3.228, 12.184], [-3.033, 3.736, 12.22], [-4.53, 6.275, 12.22], [-2.568, 5.742, 14.012], [-0.258, 1.005, 14.049], [0.73, 4.724, 14.05], [-4.814, 4.428, 14.182], [1.947, 2.459, 14.224], [-1.564, 3.234, 14.238], [2.609, 4.226, 16.054], [-4.559, 6.083, 16.083], [-0.943, 5.178, 15.965], [0.272, 2.898, 16.069], [-2.24, 7.414, 15.965], [-3.255, 3.836, 16.084], [-1.48, 3.376, 17.856], [2.154, 2.473, 17.854], [-0.467, 6.944, 17.824], [-0.19, 1.123, 18.022], [-2.771, 5.614, 18.014], [0.84, 4.715, 18.02], [2.658, 4.274, 19.884], [-4.591, 6.056, 19.88], [-0.971, 5.164, 19.888], [0.333, 2.926, 19.884], [-2.262, 7.403, 19.886], [-3.303, 3.82, 19.884], [-1.485, 3.37, 21.748], [2.14, 2.473, 21.747], [-0.451, 6.953, 21.75], [-0.186, 1.129, 21.915], [-2.784, 5.612, 21.923], [0.848, 4.71, 21.923], [-3.294, 3.819, 23.73], [0.322, 2.911, 23.736], [-2.258, 7.41, 23.731], [-0.962, 5.164, 23.728], [2.665, 4.264, 23.733], [-4.599, 6.059, 23.738]]}, "structure_relaxed_in_r2scan": {"lattice_angstrom": [[4.659, 2.69, 0.0], [-6.212, 5.38, 0.0], [0.692, 1.651, 40.356]], "species": ["Ru", "Ru", "Ru", "Zn", "Zn", "Zn", "Zn", "Zn", "Zn", "Zn", "Zn", "Zn", "Al", "Al", "Al", "Al", "Al", "N", "N", "N", "N", "N", "Al", "Al", "Al", "Al", "Al", "N", "N", "N", "N", "N", "Al", "Al", "Al", "Al", "Al", "N", "N", "N", "N", "N", "Al", "Al", "Al", "Al", "Al", "N", "N", "N", "N", "N", "Al", "Al", "Al", "Al", "Al", "N", "N", "N", "N", "N", "Al", "Al", "Al", "Al", "Al", "N", "N", "N", "N", "N", "Al", "Al", "Al", "Al", "Al", "N", "N", "N", "N", "N", "Al", "Al", "Al", "Al", "Al", "N", "N", "N", "N", "N", "Al", "Al", "Al", "Al", "Al", "N", "N", "N", "N", "N", "Zn", "Zn", "Zn", "Zn", "Zn", "Zn", "Zn", "Zn", "Ru", "Ru", "Ru", "Zn", "Zn", "Zn", "Zn", "Zn", "Zn", "Ru", "Ru", "Ru", "Zn", "Zn", "Zn", "Zn", "Zn", "Zn", "Zn", "Zn", "Zn", "Zn", "Zn", "Zn", "Ru", "Ru", "Ru", "Zn", "Zn", "Zn", "Zn", "Zn", "Zn"], "cartesian_positions_angstrom": [[-3.479, 3.956, -14.831], [0.12, 3.03, -14.833], [-2.39, 7.565, -14.754], [-4.74, 6.208, -14.694], [2.461, 4.392, -14.688], [-1.143, 5.294, -14.689], [-2.942, 5.733, -12.849], [1.95, 2.624, -12.848], [-1.682, 3.464, -12.837], [0.627, 4.851, -12.836], [-0.331, 1.289, -12.758], [-0.576, 7.108, -12.74], [-1.533, 2.695, -10.303], [0.009, 5.4, -10.304], [-6.155, 5.411, -10.248], [1.579, 2.7, -10.275], [-3.089, 5.398, -10.271], [0.017, 3.598, -9.682], [-3.091, 3.597, -9.679], [3.136, 3.594, -9.668], [-1.536, 6.298, -9.664], [-4.624, 6.299, -9.626], [0.012, 3.595, -7.774], [-3.094, 3.593, -7.772], [3.121, 3.594, -7.76], [-1.54, 6.286, -7.758], [1.571, 0.908, -7.739], [0.012, 5.386, -7.177], [-1.541, 2.698, -7.178], [-3.089, 5.383, -7.166], [1.564, 2.705, -7.167], [-1.541, 8.077, -7.166], [-3.097, 5.381, -5.268], [-1.546, 2.695, -5.274], [0.007, 5.383, -5.274], [0.006, 0.004, -5.267], [1.559, 2.698, -5.268], [1.56, 0.901, -4.683], [-3.1, 3.588, -4.682], [-1.546, 6.279, -4.681], [3.112, 3.592, -4.681], [0.004, 3.591, -4.682], [1.553, 0.897, -2.781], [-3.106, 3.586, -2.781], [-1.553, 6.276, -2.781], [3.106, 3.586, -2.781], [0.0, 3.586, -2.781], [-3.106, 5.38, -2.193], [-1.553, 2.69, -2.193], [0.0, 5.38, -2.193], [0.0, 0.0, -2.193], [1.553, 2.69, -2.193], [-3.106, 5.38, -0.294], [-1.553, 2.69, -0.294], [0.0, 5.38, -0.294], [0.0, 0.0, -0.294], [1.553, 2.69, -0.294], [1.553, 0.897, 0.294], [-3.106, 3.586, 0.294], [-1.553, 6.276, 0.294], [3.106, 3.586, 0.294], [0.0, 3.586, 0.294], [1.553, 0.897, 2.193], [-3.106, 3.586, 2.193], [-1.553, 6.276, 2.193], [3.106, 3.586, 2.193], [0.0, 3.586, 2.193], [-3.106, 5.38, 2.781], [-1.553, 2.69, 2.781], [0.0, 5.38, 2.781], [0.0, 0.0, 2.781], [1.553, 2.69, 2.781], [-3.106, 5.382, 4.686], [-1.554, 2.692, 4.685], [-0.001, 5.382, 4.686], [-0.001, 0.001, 4.686], [1.552, 2.691, 4.685], [1.552, 0.898, 5.267], [-3.107, 3.588, 5.267], [-1.553, 6.279, 5.273], [3.105, 3.588, 5.267], [-0.001, 3.588, 5.267], [1.551, 0.899, 7.172], [-0.001, 3.587, 7.172], [3.102, 3.592, 7.172], [-3.108, 3.59, 7.173], [-1.553, 6.281, 7.183], [1.553, 2.69, 7.752], [-1.556, 2.696, 7.752], [-3.108, 5.383, 7.755], [-0.005, 0.01, 7.759], [0.002, 5.377, 7.758], [1.554, 2.684, 9.659], [-1.562, 2.704, 9.659], [-3.113, 5.383, 9.663], [-0.01, 0.027, 9.668], [0.012, 5.367, 9.667], [-1.552, 6.283, 10.195], [3.09, 3.608, 10.233], [0.004, 3.572, 10.235], [-4.657, 6.276, 10.238], [-3.112, 3.598, 10.237], [-1.186, 6.497, 12.057], [2.712, 3.731, 12.167], [-0.081, 3.195, 12.174], [-3.059, 3.734, 12.216], [-4.525, 6.268, 12.221], [-2.591, 5.7, 13.999], [-0.235, 1.02, 14.028], [0.729, 4.708, 14.029], [-4.858, 4.401, 14.18], [1.998, 2.46, 14.209], [-1.564, 3.224, 14.206], [2.616, 4.219, 16.045], [-4.556, 6.077, 16.067], [-0.95, 5.163, 15.953], [0.277, 2.892, 16.033], [-2.242, 7.402, 15.949], [-3.253, 3.818, 16.065], [-1.462, 3.367, 17.85], [2.145, 2.466, 17.85], [-0.469, 6.939, 17.814], [-0.19, 1.112, 18.001], [-2.771, 5.601, 17.999], [0.846, 4.714, 17.997], [2.663, 4.263, 19.871], [-4.595, 6.044, 19.868], [-0.961, 5.16, 19.872], [0.336, 2.919, 19.874], [-2.268, 7.389, 19.87], [-3.291, 3.812, 19.871], [-1.465, 3.376, 21.723], [2.131, 2.463, 21.728], [-0.457, 6.94, 21.724], [-0.206, 1.108, 21.911], [-2.796, 5.606, 21.926], [0.883, 4.72, 21.931], [-3.303, 3.81, 23.725], [0.327, 2.906, 23.704], [-2.252, 7.407, 23.731], [-0.973, 5.151, 23.701], [2.676, 4.265, 23.74], [-4.601, 6.054, 23.715]]}}], "notes_on_the_results": {"notes": ["the search could add or remove atoms at the chemical potentials given, as if from a reservoir, and the interface energy includes what that gained; had the two crystals been their only source, with pure elements left over, the same cells would give 1.77 J/m², or less if those elements reacted in turn"]}, "run_times": ["structure search with the learned potential PET-MAD (143 atoms): 694 s on 16 vCPUs (AMD EPYC).", "r²SCAN relaxation in our DFT code (143 atoms): 239 s on 16 vCPUs (Intel Xeon).", "r²SCAN single point in our DFT code (143 atoms): 1,204 s on 16 vCPUs (Intel Xeon)."]}